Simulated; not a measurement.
{"formula": "Zr4SnSbN2", "space_group": "P-6m2", "property": "Mössbauer parameters", "of": {"nucleus": "119Sn"}, "method": {"name": "r²SCAN", "program": "dft", "known_error": "In our tests its isomer shifts missed 27 measured ones by 0.12 mm/s on average, and its splittings were typically a quarter off, and too large for tin(II)."}, "notes": ["The parameters are for atoms at rest. Velocities are for the γ ray of 23.87 keV. The splitting has the sign of eQVzz, for the excited level's tabulated quadrupole moment Q of −132 mb (Stone, IAEA, INDC(NDS)-0833, 2021).", "The isomer shift is against CaSnO₃ or SnO₂, from the density at the nucleus by a straight line that is fitted to the measured shifts of 27 sites. How well it ranks similar crystals hasn't been tested.", "Spin–orbit coupling is left out, which can move the gradients at and beside Sn and Sb. In our tests it moved some heavy elements' by next to nothing, and Bi's in Bi₂Se₃ by over half."], "values": {"sites": {"Sn": {"isomer_shift_mm_per_s": 2.03, "quadrupole_splitting_mm_per_s": 2.28, "Vzz_1e21_V_per_m2": -27.5, "asymmetry": 0, "Vzz_axis": "along c"}}}, "structure": {"cell": {"a": 3.403, "c": 13.896}, "sites": [["Zr", "2g", 0, 0, 0.3412], ["Zr", "2h", "1/3", "2/3", 0.1695], ["Sn", "1a", 0, 0, 0], ["Sb", "1d", "1/3", "2/3", 0.5], ["N", "2i", "2/3", "1/3", 0.2547]], "relaxed_in": "r²SCAN", "starting_structure": "a calculated one from the Open Quantum Materials Database"}, "ground_state": {"method": "r²SCAN", "program": "dft", "energy_above_hull_meV_per_atom": 114, "magnetic_order": "none"}, "notes_on_the_results": {"notes": ["By Löwdin's projections, Sn's valence shell holds 1.43 s and 2.90 p electrons, of which the p orbital along the axis of Vzz holds 1.20 electrons, and the two across it 0.85 each on average. These counts move charge from anions to cations, so they compare only between sites with like neighbours, and to about 0.03 electron. In our tests such counts followed large changes of a gradient, but not always those of about 10%. In a few test crystals an s electron was worth about +3.6 mm/s of shift, and a p electron −0.4."]}, "run_times": {"this_property": ["r²SCAN single point with electric field gradients (8 atoms, 3,456 k-points): 16 s on 16 vCPUs (Intel Xeon).", "r²SCAN single point with electric field gradients (8 atoms, 1,805 k-points): 18 s on 4 vCPUs (AMD EPYC).", "r²SCAN single point (8 atoms, 900 k-points): 17 s on 4 vCPUs (AMD EPYC).", "Together these used 6.6 vCPU-minutes."]}}